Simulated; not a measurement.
{"step": "N2H4* → NH2NH* + H*", "covered_by": "acac*, 5 in the cell, or 3.1 a nm²", "abbreviations": {"acac": "acetylacetonate, C5H7O2"}, "face": "Ir(111)", "about": "Part of a network of reactions for the thermal atomic layer deposition of Ir on itself. The slab was cut from the crystal at rev-vdW-DF2's lattice (a = 3.859 Å), and is 11.1 Å thick, with its lowest 67% of atoms held. In rev-vdW-DF2's tests of this slab with Cl, CO and an adatom, a finer k-mesh than the energies' moved an energy of adsorption by up to 0.02 eV (1.0%), a wider cell (where the site was the same) by 0.05 eV (2.3%), and more held layers by 0.06 eV (2.9%), where the percentages are of those energies' mean size.", "method": "Plane-wave PAW DFT in our DFT code. rev-vdW-DF2 made the structures and vibrations, from starts that learned potentials proposed, and r²SCAN+rVV10, optB88-vdW and RPBE are single points on those structures. optB88-vdW is close kin to rev-vdW-DF2, so their agreement shows little. RPBE has no dispersion, so it binds large fragments too weakly, to the slab and to each other. A star marks what is adsorbed. Energies are electronic, with no zero-point energy unless they say so. PET-MAD ran with D3 dispersion. The slab is Ir150, with its lowest 100 atoms held, in a cell of 1.61 nm² by 30 Å, with a dipole correction. Its k-mesh is 2×2 shifted for structures and 3×3 shifted for energies, which are extrapolated from a Gaussian smearing of 0.2 eV. Each energy had a search for lower electronic states. rev-vdW-DF2's also tested for a magnet, and the other methods have spin only where it found one. In a bond or a structure the slab's atoms are marked (s) and the layer's (l), and z is from the slab's highest atom under the layer alone. Atoms count as bonded within 1.22 times the sum of their covalent radii plus 0.1 Å, and hollows of different stacking aren't told apart. Wavenumbers are with the slab held still, so by the reduced mass the stretch of a bond to one of its atoms is too low, by up to about half where that atom is much the lighter. The layer is held still too, so the stretch of a heavy atom's bond to one of its light atoms can be several times too low. The layer's copies are spectators, and whatever the equation names is added to them. Every structure has that same count, which stay whole on the slab but are arranged anew, and its energy is taken against the layer alone, as its own search arranged it, which needn't be the lowest way. What is added can squeeze the spectators into the rest of a small cell, which can cost more than on a wide face at this coverage. Only a metal atom that is added, bare or in a complex, may bond to spectators, and not if one of its ligands is their like. Any other bond to one counts as another species, and so as another step. Whether such a layer would form, or last at a process's temperature, isn't tested here. Each reactant and product is at its lowest found, in a cell of its own with the whole layer.", "the_layer_alone_in_rev-vdW-DF2": {"copies_by_their_bonds": {"C to 1 Ir; O to 1 Ir (×2)": 3, "C to 1 Ir (×2); O to 1 Ir (×2)": 2}}, "search": "The learned potential PET-MAD began 18 scans and 40 guesses with the bonds half made, tried tops in 64 further arrangements of the spectators, and refined the lowest. DFT tried 3 of its lowest paths, and a lower one may exist. Moves between sites, of the spectators too, are taken to be faster than the step.", "known_errors": ["Against 15 barriers of small molecules on Ru, Rh, Ir and NiAl, derived from measurements (three are those of functionals that match molecular beams, one of them RPBE), the mean absolute error was 0.41 eV (46% of the mean size) in rev-vdW-DF2, 0.50 (55%) in r²SCAN+rVV10, 0.35 (39%) in optB88-vdW and 0.16 (18%) in RPBE. On average rev-vdW-DF2 put the 7 from the gas 0.56 eV (77%) too low, the 5 splittings on the surface 0.29 eV (31%) too low and the 3 recombinations 0.28 eV (22%) too high. In rev-vdW-DF2, 29 differences between them of over 0.2 eV (0.87 on average) were 58% off, and 86% had the right sign. So rev-vdW-DF2 missed our pass mark (0.2 eV and 25%, with differences under 50% off and 85% right in sign). RPBE met it. Trends between faces are barely tested. No measured case had a halogen, a precursor or a large ligand, or was on Mo or a silicide.", "That check is of clean faces. Among spectators only two values were checked, water's binding among O on Ru and CO's barrier to burning among O on Rh (with 0.44 of a layer, against the measured 0.5), and the mean absolute error was 0.18 eV (20% of the mean size) in rev-vdW-DF2, 0.33 (37%) in r²SCAN+rVV10, 0.18 (21%) in optB88-vdW and 0.27 (30%) in RPBE. These are too few for a pass.", "A lower arrangement may exist. A fragment that is no step's reactant has seldom had such a start.", "Of 161 random states and tops on covered faces, a search twice as long from another seed found one lower by over 0.1 eV for 29 (18%), by 1.12 eV at most, and only a higher one for 25. It found one for 1 of the 2 that had none.", "In 14 random cases with no spin in the narrower cells, VASP's r²SCAN+rVV10 gave the saddles' heights over their two ends within 0.008 eV of this program's on average (1.0% of their mean size), and 0.04 eV at worst."], "outcome": "The top is a saddle that was converged on DFT's forces, with a negative curvature along its mode. DFT relaxations from its two sides gave the structures before and after it. Those could stop at 0.05 eV/Å, so either may be a shelf and no true minimum.", "top_above_the_reactants_eV": {"covered": {"rev-vdW-DF2": 0.94, "r²SCAN+rVV10": 0.96, "optB88-vdW": 1.02, "RPBE": 1.06, "range": "0.12 eV, 12% of their mean size (0.08 eV without RPBE)"}, "clean": {"rev-vdW-DF2": 0.69, "r²SCAN+rVV10": 0.74, "optB88-vdW": 0.71, "RPBE": 0.72}}, "top_above_the_free_molecule_eV": {"covered": {"r²SCAN+rVV10": -0.91, "optB88-vdW": -0.44, "RPBE": 1.09, "signs": "differ, but only by RPBE's"}, "clean": {"rev-vdW-DF2": -1.04, "r²SCAN+rVV10": -1.26, "optB88-vdW": -0.93, "RPBE": -0.02}}, "top_above_the_products_eV": {"covered": {"rev-vdW-DF2": 0.54, "r²SCAN+rVV10": 0.55, "optB88-vdW": 0.65, "RPBE": 0.98, "range": "0.44 eV, 65% of their mean size (0.11 eV without RPBE)"}, "clean": {"rev-vdW-DF2": 1.02, "r²SCAN+rVV10": 1.14, "optB88-vdW": 1.01, "RPBE": 0.96}}, "reaction_energy_eV": {"covered": {"rev-vdW-DF2": 0.4, "r²SCAN+rVV10": 0.4, "optB88-vdW": 0.37, "RPBE": 0.07, "range": "0.33 eV, 106% of their mean size (0.03 eV without RPBE)", "signs": "agree"}, "clean": {"rev-vdW-DF2": -0.33, "r²SCAN+rVV10": -0.4, "optB88-vdW": -0.3, "RPBE": -0.24}}, "rise_of_the_top_from_the_clean_face_eV": {"r²SCAN+rVV10": 0.35, "optB88-vdW": 0.49, "RPBE": 1.11, "signs": "agree"}, "rates": {"about": "By transition-state theory, at kT/h over the highest in free energy of the top and the two sides, with no tunnelling, diffusion or count of equivalent paths. Where two fragments meet, a constant is per site, and is to be multiplied by both coverages. The adsorbate's atoms vibrate harmonically on a rigid slab, with imaginary modes and those under 50 cm⁻¹ raised to that, which understates the entropy of what is loosely bound. They leave out the layer's own vibrations and the entropy of its arrangements.", "°C": [200, 300, 400], "forward": {"rev-vdW-DF2_zero_point_change_to_the_top_eV": -0.23, "rev-vdW-DF2_prefactor_over_the_top_at_300_°C_per_s": "1.1e+13", "log10_rate_constant_per_s": {"rev-vdW-DF2": [5.4, 6.8, 7.8], "r²SCAN+rVV10": [5.2, 6.7, 7.7], "optB88-vdW": [4.6, 6.1, 7.2], "RPBE": [4.2, 5.8, 6.9], "range": [1.2, 1.0, 0.9], "range_without_RPBE": [0.8, 0.7, 0.6]}}, "backward": {"rev-vdW-DF2_zero_point_change_to_the_top_eV": -0.08, "rev-vdW-DF2_prefactor_over_the_top_at_300_°C_per_s": "8.2e+12", "log10_rate_constant_per_s": {"rev-vdW-DF2": [8.0, 8.9, 9.5], "r²SCAN+rVV10": [7.8, 8.7, 9.4], "optB88-vdW": [6.8, 7.9, 8.6], "RPBE": [3.2, 4.9, 6.2], "range": [4.8, 4.0, 3.3], "range_without_RPBE": [1.2, 1.0, 0.9]}}, "from_the_gas": {"about": "Of an ideal gas that is trapped at every collision, and then either leaves or takes this step, on 15 sites a nm². It assumes a free way to where the path begins, which may be a ready hole in the layer, so the real chance may be orders of magnitude lower.", "collisions_per_site_and_s_at_10_Pa": [14000.0, 13000.0, 12000.0], "log10_chance_per_collision_if_the_way_in_is_free": {"rev-vdW-DF2": [0.0, 0.0, -0.1], "r²SCAN+rVV10": [0.0, 0.0, 0.0], "optB88-vdW": [-0.1, -0.5, -1.0], "RPBE": [-15.6, -13.7, -12.4], "range": [15.6, 13.7, 12.4], "range_without_RPBE": [0.1, 0.5, 1.0]}}}, "in_rev-vdW-DF2": {"apart": {"N2H4*": "N to 1 Ir (×2)", "H*": "H to 1 Ir", "NH2NH*": "N to 2 Ir; N to 1 Ir"}, "along_the_path": {"before": {"eV_against_the_top_on_the_structures_mesh": -0.56, "parting_N1–H3_Å": 1.03, "bonded": "N to 1 Ir (×2)"}, "top": {"eV_against_the_top_on_the_structures_mesh": 0.0, "parting_N1–H3_Å": 1.4, "bonded": "N to 1 Ir (×2); H to 1 Ir"}, "after": {"eV_against_the_top_on_the_structures_mesh": -0.7, "parting_N1–H3_Å": 2.62, "bonded": "N to 1 Ir (×2); H to 1 Ir"}}, "at_the_top": {"bonds_to_the_slab_Å": {"N1–Ir(s)": [2.14], "H3–Ir(s)": [1.8], "N4–Ir(s)": [2.11]}, "own_bonds_Å": {"N1–H2": 1.03, "N1–N4": 1.45, "N4–H5": 1.04, "N4–H6": 1.03}, "bader_charge_e": 0.06, "bader_charges_e": {"N1": -0.63, "H2": 0.33, "H3": 0.19, "N4": -0.69, "H5": 0.47, "H6": 0.39}, "work_function_eV": {"the_layer_alone": 3.24, "with_it": 3.19}, "wavenumbers_cm-1": "1208i 228 274 349 405 509 654 778 907 1015 1130 1150 1217 1284 1536 3029 3219 3341", "to_the_nearest_spectators_Å": ["H5–O(l) 1.77", "H6–H(l) 1.82", "H2–H(l) 2.09"], "structure_Å": "N1 0.00 0.00 1.88; H2 0.08 0.63 2.70; H3 -1.03 -0.84 1.43; N4 1.07 -0.98 1.89; H5 1.97 -0.54 2.19; H6 0.82 -1.78 2.48; Ir(s) -0.13 0.82 -0.09; Ir(s) -1.50 -1.54 -0.16; Ir(s) 1.23 -1.53 -0.14; O(l) 3.09 0.79 1.85; H(l) 0.41 -3.35 3.31; H(l) 1.06 2.45 2.42"}}, "notes": ["Some of the clean face's values are from a cell of another width."], "doubts": ["The barrier to getting through the layer from the gas has no estimate here, and may be what limits this step."], "run_times": ["a search for a fragment's layers with the learned potential PET-MAD (276 atoms): 7,503 s on 16 vCPUs (AMD EPYC).", "anneals by molecular dynamics, and relaxations with a learned potential, and not DFT (220 atoms): 168 s on one shared H100.", "relaxations with a learned potential, and not DFT (220 atoms): 5 s on one shared H100.", "rev-vdW-DF2 relaxation of a slab in our DFT code, 5 runs (220 atoms): 424 to 1,259 s each on 16 vCPUs (AMD EPYC).", "a run of our DFT code that needed more memory (220 atoms): 724 s on 32 vCPUs (AMD EPYC).", "rev-vdW-DF2 single point on a slab in our DFT code, with a search for lower electronic states (220 atoms): 925 s on 60 vCPUs (Intel Xeon).", "a search for a fragment's poses with the learned potential PET-MAD (156 atoms): 227 s on 16 vCPUs (AMD EPYC).", "a search for a step's saddles with the learned potential PET-MAD, 2 runs (156 to 226 atoms): 801 to 3,857 s each on 16 vCPUs (AMD EPYC).", "a search for a fragment's poses among spectators with the learned potential PET-MAD (226 atoms): 1,538 s on 16 vCPUs (AMD EPYC).", "rev-vdW-DF2 search for a saddle and its ends in our DFT code, with the learned potential PET-MAD choosing the steps (226 atoms): 3,340 s on 16 vCPUs (AMD EPYC).", "rev-vdW-DF2 single point on a slab in our DFT code, with a search for lower electronic states, 2 runs (220 to 226 atoms): 1,470 to 3,268 s each on 32 vCPUs (Intel Xeon).", "r²SCAN+rVV10 single point on a slab in our DFT code, with a search for lower electronic states, 2 runs (220 to 226 atoms): 481 to 532 s each on 32 vCPUs (AMD EPYC).", "optB88-vdW single point on a slab in our DFT code, with a search for lower electronic states, 2 runs (220 to 226 atoms): 193 to 507 s each on 32 vCPUs (Intel Xeon).", "RPBE single point on a slab in our DFT code, with a search for lower electronic states, 2 runs (220 to 226 atoms): 128 to 141 s each on 32 vCPUs (AMD EPYC).", "rev-vdW-DF2 single point on a slab in our DFT code, with a search for lower electronic states (220 atoms): 176 s on 16 vCPUs (AMD EPYC).", "rev-vdW-DF2 force constants of an adsorbate by finite differences in our DFT code (226 atoms): 2,258 s on 16 vCPUs (AMD EPYC)."]}